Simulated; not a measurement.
{"formula": "Sn6AsSe3S2", "space_group": "C2/m", "property": "Bader charges", "method": {"name": "r²SCAN+rVV10, with Bader's analysis of the density", "program": "our DFT code", "known_error": "In our tests on over 100 crystals, our DFT code's and VASP's mean charges of an element differed by 0.01 e in the median, and by about 0.3 e at most, in perchlorates, where our DFT code's match a calculation with all the electrons."}, "notes": ["A Bader charge is not an oxidation state: in a salt it's usually smaller, and in an alloy it also counts how the atoms share the space.", "Our own script averages the atoms' charges, and gives any maximum of the density on a bond between two like atoms of a non-metal or metalloid to those atoms.", "Electrons between the atoms, as in an electride, count as an atom's unless the density has a maximum there.", "The values leave out spin–orbit coupling."], "values": {"mean_charges_e": {"Sn": 0.93, "As": -0.89, "Se": -0.88, "S": -1.03}, "mean_basin_volumes_Å3": {"Sn": 22.6, "As": 27.2, "Se": 29.1, "S": 26.3}}, "structure": {"cell": {"a": 7.167, "b": 12.455, "c": 7.185, "beta": 109.31}, "sites": [["Sn", "4i", 0.248, 0, 0.7562], ["Sn", "8j", 0.2443, 0.1651, 0.2374], ["As", "2a", 0, 0, 0], ["Se", "2d", 0, 0.5, 0.5], ["Se", "4h", 0, 0.1614, 0.5], ["S", "4g", 0, 0.3303, 0]], "relaxed_in": "r²SCAN+rVV10", "starting_structure": "a calculated one from the Alexandria database"}, "ground_state": {"method": "r²SCAN+rVV10", "program": "our DFT code", "energy_above_hull_meV_per_atom": 69, "magnetic_order": "none"}, "run_times": {"this_property": ["Our DFT code, r²SCAN+rVV10 single point with Bader charges (12 atoms, 288 k-points): 31 s on 16 vCPUs (AMD EPYC)."]}}